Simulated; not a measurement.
{"formula": "Ba6Sb2AsSe", "space_group": "P2_1/c", "property": "Mössbauer parameters", "of": {"nucleus": "121Sb"}, "method": {"name": "r²SCAN+rVV10", "program": "dft", "known_error": "In our tests its isomer shifts missed 16 measured ones by 0.5 mm/s on average, and its quadrupole couplings missed 83 measured ones of various elements, three of them Sb's, by 10% in the median."}, "notes": ["The parameters are for atoms at rest. Velocities are for the γ ray of 37.13 keV. The coupling is eQVzz, for the ground level's tabulated quadrupole moment Q of −543 mb (Stone, IAEA, INDC(NDS)-0833, 2021).", "The hyperfine field rests on the calculated magnetic order, leaves out its orbital and dipolar parts, and isn't given as a value. At Sb in Pd₂MnSb it was 15% too large (Phys. Rev. C 13, OSTI 7362589).", "The isomer shift is against InSb, from the density at the nucleus by a straight line that is fitted to the measured shifts of 16 sites. In our tests that line put InSb itself at +0.47 mm/s, and not at zero. How well it ranks similar crystals hasn't been tested.", "Spin–orbit coupling is left out, which can move the gradients at and beside Sb. In our tests it moved some heavy elements' by next to nothing, and Bi's in Bi₂Se₃ by over half.", "The gradients are those of the magnetic state, whose order, uneven filling of the orbitals or slight distortion can give a site a gradient or an asymmetry that the structure's symmetry forbids.", "Where the asymmetry is near 1, the signs and Vzz's axis say little."], "caution": "The crystal's structure or ground state is in some doubt; see the notes after the results.", "values": {"sites": {"Sb": {"isomer_shift_mm_per_s": 0.91, "quadrupole_coupling_mm_per_s": 2.61, "Vzz_1e21_V_per_m2": -5.96, "asymmetry": 0.91, "Vzz_axis": "at 14° to its shortest bond (to Ba)", "contact_hyperfine_field_T": null}}}, "structure": {"cell": {"a": 8.01, "b": 9.13, "c": 14.176, "beta": 123.99}, "sites": [["Ba", "4e", 0.1081, 0.0546, 0.2485], ["Ba", "4e", 0.2411, 0.6921, 0.0672], ["Ba", "4e", 0.3917, 0.1845, 0.0688], ["Sb", "4e", 0.2942, 0.0988, 0.7485], ["As", "2a", 0, 0, 0], ["Se", "2d", 0.5, 0, 0.5]], "relaxed_in": "r²SCAN+rVV10", "starting_structure": "a calculated one from the Alexandria database"}, "ground_state": {"method": "r²SCAN+rVV10", "program": "dft", "energy_above_hull_meV_per_atom": 87, "magnetic_order": "ferromagnetic", "kind_of_order_is_decided_in_this_method": false}, "notes_on_the_results": {"notes": ["At Sb the calculation gives a contact hyperfine field of +4.8 T, counted as positive along the crystal's net spin moment.", "By Löwdin's projections, Sb's valence shell holds 1.57 s and 4.00 p electrons, of which the p orbital along the axis of Vzz holds 1.34 electrons, and the two across it 1.33 each on average. These counts move charge from anions to cations, so they compare only between sites with like neighbours, and to about 0.03 electron. In our tests an imbalance of under 0.2 electron followed the gradient poorly. In a few test crystals an s electron was worth about −19 mm/s of shift, and a p electron +1.", "The remaining notes are on the crystal's structure and ground state.", "The magnetic order is undecided, since a rougher run with opposed spins, which are slight within the atomic spheres, ended near or below parallel spins and wasn't followed up. DFT often gives a metal weak moments that the real one lacks, so this one's may not be real."]}, "run_times": {"this_property": ["r²SCAN+rVV10 single point with electric field gradients, 2 runs (20 atoms, spin-polarised): 3.4 min (120 k-points) and 5.2 min (240 k-points) on 16 vCPUs (Intel Xeon).", "r²SCAN+rVV10 single point (20 atoms, 120 k-points, spin-polarised): 3.0 min on 16 vCPUs (Intel Xeon).", "Together these used 3.1 vCPU-hours."]}}